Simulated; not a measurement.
{"formula": "Mn5Ni", "space_group": "Amm2", "property": "relaxed structure and formation energy", "method": {"name": "r²SCAN", "program": "dft", "known_error": "On magnetic metals in our tests, it missed measured formation enthalpies by 0.08 eV per atom and volumes by 2% on average. Its competing phases and elements may have used any of our builds. Put on one zero, their energies agreed within 0.13 meV per atom in nine of ten, but about one magnetic run in fifty ended in another state."}, "notes": ["A learned potential took the relaxation's first steps, and DFT finished it. No distortion of lower symmetry was looked for, except any that an order of spins or orbitals brings, so the crystal may be unstable against one.", "The hull is built from a list of measured and predicted phases of these elements, in the same method. Most of those were relaxed by a learned potential and then loosely by DFT, which in a few left the potential's cell as it was.", "In our tests the cohesive energies of 22 transition metals missed by 0.4 eV per atom on average, and a compound carries its elements' errors in proportion.", "The states at the Fermi level are averaged over about 0.1 eV.", "A label such as Mn1 counts that element's sites, in the structure's order.", "The formation energy is relative to antiferromagnetic δ-Mn (lower in r²SCAN than its usual form) and ferromagnetic fcc Ni.", "Our list of phases has no other structure of this formula, so none was compared.", "r²SCAN can give a metal moments that are too large, or that the real one lacks, and can choose the wrong order.", "r²SCAN's large moments on Mn made several metals' volumes over 5% too large in our tests."], "values": {"formation_energy_eV_per_atom": -0.073, "energy_above_hull_meV_per_atom": 25, "cohesive_energy_eV_per_atom": 3.54, "band_gap_eV": 0.0, "states_at_fermi_level_per_eV_per_atom": 0.46, "unenhanced_sommerfeld_coefficient_mJ_per_K2_per_mol_of_atoms": 1.08, "density_g_per_cm3": 6.88, "volume_Å3_per_atom": 13.41, "magnetic_order": "antiferromagnetic", "kind_of_order_is_decided_in_this_method": true, "net_moment_μB_per_formula_unit": 0.0, "dimensions_of_bonding": 3, "is_polar": true, "nearest_neighbours_Å": {"Mn–Mn": 2.51, "Mn–Ni": 2.59}, "neighbours": {"Mn1": "10 Mn at 2.51 to 2.76 Å and 2 Ni at 2.70 Å [anticuboctahedron]", "Mn2": "10 Mn at 2.51 to 2.80 Å and 2 Ni at 2.59 Å [anticuboctahedron]", "Mn3": "9 Mn at 2.63 to 2.80 Å and 3 Ni (1 at 2.64, 1 at 2.67 and 1 at 2.71 Å) [anticuboctahedron]", "Ni": "12 Mn at 2.59 to 2.71 Å [anticuboctahedron]"}, "lowest_mixture_of_other_formulas": [{"formula": "Mn", "share_of_atoms": 0.583}, {"formula": "Mn3Ni2", "space_group": "P4/mmm", "share_of_atoms": 0.417, "formation_energy_eV_per_atom": -0.235, "structure_is_by_analogy": true}], "energy_above_that_mixture_meV_per_atom": 25}, "structure": {"cell": {"a": 4.339, "b": 8.123, "c": 4.567}, "sites": [["Mn", "2a", 0, 0, 0], ["Mn", "4d", 0, 0.1621, 0.4679], ["Mn", "4e", 0.5, 0.1666, 0.8561], ["Ni", "2b", 0.5, 0, 0.3517]], "relaxed_in": "r²SCAN", "before_relaxation": {"source": "a calculated one from the Alexandria database", "space_group": "P-62m", "cell": {"a": 4.322, "c": 3.979}, "sites": [["Mn", "2c", "1/3", "2/3", 0], ["Mn", "3g", 0.3347, 0, 0.5], ["Ni", "1a", 0, 0, 0]]}}, "notes_on_the_results": {"notes": ["The crystal's relaxation began in space group P-62m with 6 atoms in the primitive cell, and didn't keep that symmetry."]}, "run_times": {"relaxation_and_ground_state": ["The learned potential PET-OMat, first guess at the structure, which DFT may not use (6 atoms): 9 s on 4 vCPUs (Intel Xeon).", "r²SCAN single point, 4 runs (6 atoms, spin-polarised): from 23 s (576 k-points, light settings) to 2.1 min (640 k-points, light settings) on 4 vCPUs, summing to 5.9 min.", "r²SCAN single point (6 atoms, 576 k-points, spin-polarised, light settings): 1.7 min on 16 vCPUs (AMD EPYC).", "r²SCAN relaxation, 2 runs (6 atoms, spin-polarised): 17 s (576 k-points, 5 steps) and 56 s (810 k-points, 10 steps) on 4 vCPUs.", "r²SCAN relaxation, 3 runs (spin-polarised): from 4 s (12 atoms, 252 k-points, 7 steps) to 7 s (12 atoms, 252 k-points, 12 steps) on one H100 GPU, summing to 17 s.", "r²SCAN relaxation (12 atoms, 224 k-points, spin-polarised, 2 steps): 17 s on 16 vCPUs (AMD EPYC).", "r²SCAN single point, 19 runs (spin-polarised): from 5 s (6 atoms, 8×8×8 k-mesh, light settings) to 53 s (6 atoms, 1,452 k-points) on 4 vCPUs, summing to 6.5 min.", "r²SCAN single point, 6 runs (spin-polarised): from 8 s (12 atoms, 288 k-points, light settings) to 23 s (12 atoms, 648 k-points) on 16 vCPUs (AMD EPYC), summing to 86 s.", "r²SCAN single point (6 atoms, 576 k-points, spin-polarised, light settings): 3 s on one H100 GPU.", "r²SCAN single point with band energies (12 atoms, 648 k-points, bands at 264 k-points, spin-polarised): 52 s on 16 vCPUs (AMD EPYC).", "Together these used 2.1 vCPU-hours and 20 s of an H100."]}}